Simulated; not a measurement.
{"what": "the O 1s XPS line, atom by atom", "series": ["the O 1s line in this stack, by the atom's bonds and depth, with typical atoms of the commonest and the most unlike bondings", "the O 1s line of a film, from that of the amorphous SiO₂ beside it, by the film", "the O 1s line of O in each bonding at an interface, from that of the amorphous SiO₂ there, by the stack"], "stack": "HfO₂/SiO₂ on Si(110)", "model": "The clean cell has 290 atoms and is 10.9 × 11.5 Å in the plane. It repeats 15 Å of Si, 5 Å of amorphous SiO₂, 10 Å of amorphous HfO₂ and 5 Å of amorphous SiO₂, with no vacuum. The cell is a periodic stack of 15 Å of Si(110), at its own r²SCAN lattice in the plane, and 10 Å of amorphous HfO₂, of about 8.9 g/cm³, with 5 Å of amorphous SiO₂ between them on each side. The channel's two faces have 20 Si–O and 4 Si–H bonds. The film has just enough oxygen to close every shell. The learned potentials NEP89 and PET-MAD melted the film and cooled it over about 160 ps, with restraints that kept the faces' chosen bonds, the layers and a small dipole, and kept it from crystallising. It was chosen from several such quenches for a clean gap and a weak field in the channel, in r²SCAN. r²SCAN made and undid 24 defects in it, to let it settle, and relaxed its atoms and its period. A real interface has many local structures, and this is only one model.", "method": "XPS binding energies by ΔSCF in VASP 6.6.1, with plane waves to 420 eV and PAW potentials, in the screened hybrid HSE06, the meta-GGA r²SCAN and the GGA PBEsol, each self-consistent. A binding energy is the total energy with one core electron taken from one atom, less the ground state's, with the atoms held. The valence electrons relax about the hole. The hole is spherical and has no spin, and the other core electrons are frozen, so there are no multiplets, spin–orbit splittings, satellites or widths. The structures were relaxed beforehand in our DFT code's HSE06. The runs have the one k-point (¼, ¼, ¼). The electron leaves the cell, and the hole's periodic images are removed by this study's own solution of Komsa and Pasquarello's model, with the layers' calculated optical permittivities. That leaves a lone hole at its nearest interface, with the thick layer on each side going on for ever, and with any layer of under 8.5 Å between them as it is. No layer has free carriers. The PAW files are H, Hf_sv_GW, O and Si_GW. VASP's warning from BRMIX comes once, as a charged cell's run starts from neutral atoms' densities, and is harmless there. Where mixing didn't settle, a run went on by direct minimisation, and any error from FEXCP is that first try's.", "known_errors": "Against measurements, this study's HSE06 values (r²SCAN's at metals) were off on average by 0.32 eV (28.4%) in 55 shifts of atoms at interfaces or defects (with the right sign in 50 of the 51 of 0.3 eV or more), 0.33 eV (12.1%) in 16 shifts between layers (with the right sign in 16 of the 16 of 0.3 eV or more) and 0.42 eV (42% of a typical shift of 1 eV) in 38 lines counted from another element's or from a metal's Fermi level. Our marks are 25% with nine right signs in ten for each of the first two groups, and 0.5 eV for the third. By those, the first misses. Without GeO₂'s values, whose miss led us to change Ge's PAW file, the first group was 0.29 eV (26.6%) off, and the first misses. 49 more measured values have no calculated one. A measured peak's assignment to a bonding is itself often inferred, and some were measured on another shell, as Ga's and Ge's 3d. Of the shifts in the first two groups, O's 12 were 0.50 eV (32.1%) off. As a test of the frozen core, HSE06's shifts between gas molecules were set against all-electron ΔSCF in PySCF: O 1s was, on average over 15 shifts, 0.02 eV (1%) off. In r²SCAN, a cell of twice the area moved six shifts in three clean stacks by up to 0.04 eV (4% of a shift of 1 eV), and a 4 × 4 mesh of k-points by up to 0.01. A shift between two layers includes this model's interface dipole. Its error can only be judged from the band offsets, which have the functional's own error too. In our DFT code's HSE06 its barrier for holes from Si into amorphous SiO₂, as a mean over its interfaces, is 0.91 eV (20%) under the median of 4 laboratories' measurements. In our DFT code's HSE06 its barrier for holes from amorphous HfO₂ into amorphous SiO₂, as a mean over its interfaces, is 0.26 eV (25%) under the median of 2 laboratories' measurements.", "conventions": "A shift is positive where the binding energy is higher, and counts from a layer's mean line in the clean stack: O 1s from that of the amorphous SiO₂ between interfaces 1 and 2. A mean line is that of the layer's regular inner atoms, with their mean initial state and the mean screening of up to three of them. A shift's initial-state part is that of the core's Kohn–Sham level in the ground state, and its final-state part is the rest, which comes from how the hole is screened. Each binding energy is calculated as a difference from the same line in a gas, and put on an absolute scale by the measured O 1s at 539.9 eV in H₂O (as given in Huang, J. Chem. Theory Comput., 20, 7990, 2024). A shift uses no measured value. The valence edge of Si is its bulk's, at the layer's middle in the clean stack, in each functional's own bands, and a crystal's includes spin–orbit coupling. Its distance from this cell's last filled level is our DFT code's, with r²SCAN's for PBEsol. A measurement from the Fermi level is higher by that level's height over the edge. An IAO charge is an atom's charge in our DFT code's intrinsic atomic orbitals, in HSE06, without the hole. Atoms keep their numbers in the clean stack. A depth counts from the plane that divides two layers, which an interface's own atoms can lie on either side of. Interface 1 is the upper (110) face of Si under SiO₂. Interface 2 is the first interface of SiO₂ with HfO₂. Interface 3 is the second interface of SiO₂ with HfO₂. Interface 4 is the lower (110) face of Si under SiO₂.", "mean_lines": [{"line": "O 1s", "layer": "amorphous SiO₂ between interfaces 1 and 2", "inner_atoms": 19, "of_which_a_hole_counts_in_the_mean": 3, "shift_eV": "the zero", "O 1s binding energy from the valence edge of Si, eV": {"HSE06": 531.88, "r²SCAN": 532.19, "PBEsol": 532.32}, "standard_deviation_of_their_initial_state_shifts_in_PBEsol_eV": 0.23, "slope_of_the_layer's_initial_state_shifts_along_z_in_PBEsol_eV_per_nm": 0.42, "part of the line that is screening by the other layers, in the continuum model, eV": -0.62}, {"line": "O 1s", "layer": "amorphous HfO₂", "inner_atoms": 29, "of_which_a_hole_counts_in_the_mean": 3, "shift_eV": {"HSE06": -1.73, "r²SCAN": -1.76, "PBEsol": -1.64}, "O 1s binding energy from the valence edge of Si, eV": {"HSE06": 530.15, "r²SCAN": 530.42, "PBEsol": 530.68}, "standard_deviation_of_their_initial_state_shifts_in_PBEsol_eV": 0.32, "slope_of_the_layer's_initial_state_shifts_along_z_in_PBEsol_eV_per_nm": -0.18, "part of the line that is screening by the other layers, in the continuum model, eV": 0.01}, {"line": "O 1s", "layer": "amorphous SiO₂ between interfaces 3 and 4", "inner_atoms": 14, "of_which_a_hole_counts_in_the_mean": 3, "shift_eV": {"HSE06": -0.12, "r²SCAN": -0.11, "PBEsol": -0.07}, "O 1s binding energy from the valence edge of Si, eV": {"HSE06": 531.76, "r²SCAN": 532.08, "PBEsol": 532.25}, "standard_deviation_of_their_initial_state_shifts_in_PBEsol_eV": 0.2, "slope_of_the_layer's_initial_state_shifts_along_z_in_PBEsol_eV_per_nm": 0.2, "part of the line that is screening by the other layers, in the continuum model, eV": -0.55}], "atoms_with_a_hole": [{"atom": "O152", "place": "1.6 Å into the amorphous SiO₂ from interface 1", "bonds_angstrom": {"Si264": 1.626, "Si277": 1.631}, "bond_angles_degrees": [135], "iao_charge": -0.93, "O 1s shift, eV": {"HSE06": -0.58, "r²SCAN": -0.57, "PBEsol": -0.53}, "parts_of_PBEsol's_shift_eV": {"initial_state": -0.3, "final_state": -0.23}}, {"atom": "O167", "place": "2.4 Å into the amorphous SiO₂ from interface 1", "bonds_angstrom": {"Si175": 1.609, "Si212": 1.621}, "bond_angles_degrees": [120], "iao_charge": -0.92, "O 1s shift, eV": {"HSE06": 0.11, "r²SCAN": 0.1, "PBEsol": 0.07}, "parts_of_PBEsol's_shift_eV": {"initial_state": 0.02, "final_state": 0.05}}, {"atom": "O161", "place": "2.0 Å into the amorphous SiO₂ from interface 2", "bonds_angstrom": {"Si277": 1.621, "Hf278": 1.954}, "bond_angles_degrees": [143], "iao_charge": -0.84, "O 1s shift, eV": {"HSE06": -1.04, "r²SCAN": -1.03, "PBEsol": -0.98}, "parts_of_PBEsol's_shift_eV": {"initial_state": -0.36, "final_state": -0.62}}, {"atom": "O247", "place": "1.9 Å into the amorphous SiO₂ from interface 2", "bonds_angstrom": {"Si225": 1.593, "Si125": 1.594}, "bond_angles_degrees": [146], "iao_charge": -0.92, "O 1s shift, eV": {"HSE06": 0.33, "r²SCAN": 0.33, "PBEsol": 0.32}, "parts_of_PBEsol's_shift_eV": {"initial_state": 0.14, "final_state": 0.18}}, {"atom": "O122", "place": "1.0 Å into the amorphous SiO₂ from interface 2", "bonds_angstrom": {"Si206": 1.595, "Hf227": 2.129, "Hf184": 2.472}, "bond_angles_degrees": [87, 99, 108], "iao_charge": -0.87, "O 1s shift, eV": {"HSE06": -0.84, "r²SCAN": -0.91, "PBEsol": -0.83}, "parts_of_PBEsol's_shift_eV": {"initial_state": -0.32, "final_state": -0.51}}, {"atom": "O153", "place": "0.5 Å into the amorphous SiO₂ from interface 2", "bonds_angstrom": {"Si225": 1.644, "Si206": 1.674, "Hf227": 2.212}, "bond_angles_degrees": [94, 126, 140], "iao_charge": -0.86, "O 1s shift, eV": {"HSE06": 0.81, "r²SCAN": 0.77, "PBEsol": 0.76}, "parts_of_PBEsol's_shift_eV": {"initial_state": 0.86, "final_state": -0.1}}, {"atom": "O203", "place": "0.4 Å into the amorphous HfO₂ from interface 2", "bonds_angstrom": {"Si225": 1.609, "Si230": 1.632}, "bond_angles_degrees": [134], "iao_charge": -0.91, "O 1s shift, eV": {"HSE06": 0.48, "r²SCAN": 0.47, "PBEsol": 0.44}, "parts_of_PBEsol's_shift_eV": {"initial_state": 0.45, "final_state": -0.01}}, {"atom": "O243", "place": "0.5 Å into the amorphous HfO₂ from interface 2", "bonds_angstrom": {"Si206": 1.618, "Hf184": 2.142, "Hf253": 2.167}, "bond_angles_degrees": [98, 101, 155], "iao_charge": -0.85, "O 1s shift, eV": {"HSE06": -0.49, "r²SCAN": -0.54, "PBEsol": -0.49}, "parts_of_PBEsol's_shift_eV": {"initial_state": 0.03, "final_state": -0.52}}, {"atom": "O131", "place": "4.3 Å into the amorphous HfO₂ from interface 2", "bonds_angstrom": {"Hf186": 1.979, "Hf194": 2.071, "Hf218": 2.149}, "bond_angles_degrees": [103, 109, 132], "iao_charge": -0.74, "O 1s shift, eV": {"HSE06": -2.17, "r²SCAN": -2.22, "PBEsol": -2.04}, "parts_of_PBEsol's_shift_eV": {"initial_state": -0.88, "final_state": -1.16}}, {"atom": "O262", "place": "5.2 Å into the amorphous HfO₂ from interface 2", "bonds_angstrom": {"Hf185": 2.082, "Hf260": 2.082, "Hf195": 2.388}, "bond_angles_degrees": [94, 114, 122], "iao_charge": -0.82, "O 1s shift, eV": {"HSE06": -1.7, "r²SCAN": -1.74, "PBEsol": -1.6}, "parts_of_PBEsol's_shift_eV": {"initial_state": -0.23, "final_state": -1.37}}, {"atom": "O290", "place": "3.5 Å into the amorphous HfO₂ from interface 3", "bonds_angstrom": {"Hf234": 2.082, "Hf238": 2.096, "Hf259": 2.208, "Hf178": 2.412}, "iao_charge": -0.78, "O 1s shift, eV": {"HSE06": -1.47, "r²SCAN": -1.54, "PBEsol": -1.38}, "parts_of_PBEsol's_shift_eV": {"initial_state": -0.23, "final_state": -1.15}}, {"atom": "O130", "place": "1.6 Å into the amorphous HfO₂ from interface 3", "bonds_angstrom": {"Hf285": 1.92, "Hf268": 1.959}, "bond_angles_degrees": [112], "iao_charge": -0.71, "O 1s shift, eV": {"HSE06": -2.17, "r²SCAN": -2.16, "PBEsol": -2.01}, "parts_of_PBEsol's_shift_eV": {"initial_state": -0.86, "final_state": -1.15}}, {"atom": "O150", "place": "1.6 Å into the amorphous HfO₂ from interface 3", "bonds_angstrom": {"Si151": 1.604, "Hf178": 1.947}, "bond_angles_degrees": [172], "iao_charge": -0.85, "O 1s shift, eV": {"HSE06": -1.29, "r²SCAN": -1.27, "PBEsol": -1.2}, "parts_of_PBEsol's_shift_eV": {"initial_state": -0.62, "final_state": -0.58}}, {"atom": "O222", "place": "0.8 Å into the amorphous HfO₂ from interface 3", "bonds_angstrom": {"Hf268": 2.082, "Hf249": 2.098, "Hf259": 2.211}, "bond_angles_degrees": [100, 105, 154], "iao_charge": -0.82, "O 1s shift, eV": {"HSE06": -1.47, "r²SCAN": -1.51, "PBEsol": -1.38}, "parts_of_PBEsol's_shift_eV": {"initial_state": -0.23, "final_state": -1.15}}, {"atom": "O240", "place": "0.4 Å into the amorphous HfO₂ from interface 3", "bonds_angstrom": {"Si200": 1.611, "Si151": 1.617}, "bond_angles_degrees": [138], "iao_charge": -0.92, "O 1s shift, eV": {"HSE06": -0.08, "r²SCAN": -0.06, "PBEsol": -0.02}, "parts_of_PBEsol's_shift_eV": {"initial_state": -0.11, "final_state": 0.09}}, {"atom": "O181", "place": "at interface 3", "bonds_angstrom": {"Si165": 1.638, "Hf268": 2.109, "Hf188": 2.199}, "bond_angles_degrees": [105, 122, 128], "iao_charge": -0.85, "O 1s shift, eV": {"HSE06": -0.43, "r²SCAN": -0.46, "PBEsol": -0.39}, "parts_of_PBEsol's_shift_eV": {"initial_state": 0.08, "final_state": -0.47}}, {"atom": "O180", "place": "0.8 Å into the amorphous SiO₂ from interface 3", "bonds_angstrom": {"Si151": 1.61, "Hf249": 1.963}, "bond_angles_degrees": [133], "iao_charge": -0.85, "O 1s shift, eV": {"HSE06": -1.26, "r²SCAN": -1.27, "PBEsol": -1.17}, "parts_of_PBEsol's_shift_eV": {"initial_state": -0.72, "final_state": -0.45}}, {"atom": "O138", "place": "2.6 Å into the amorphous SiO₂ from interface 3", "bonds_angstrom": {"Si214": 1.605, "Si192": 1.611}, "bond_angles_degrees": [141], "iao_charge": -0.94, "O 1s shift, eV": {"HSE06": -0.33, "r²SCAN": -0.31, "PBEsol": -0.26}, "parts_of_PBEsol's_shift_eV": {"initial_state": -0.37, "final_state": 0.11}}, {"atom": "O148", "place": "2.6 Å into the amorphous SiO₂ from interface 3", "bonds_angstrom": {"Si165": 1.613, "Si235": 1.631}, "bond_angles_degrees": [135], "iao_charge": -0.91, "O 1s shift, eV": {"HSE06": 0.12, "r²SCAN": 0.13, "PBEsol": 0.17}, "parts_of_PBEsol's_shift_eV": {"initial_state": 0.05, "final_state": 0.12}}, {"atom": "O215", "place": "2.6 Å into the amorphous SiO₂ from interface 4", "bonds_angstrom": {"Si289": 1.607, "Si197": 1.614}, "bond_angles_degrees": [132], "iao_charge": -0.92, "O 1s shift, eV": {"HSE06": -0.19, "r²SCAN": -0.17, "PBEsol": -0.12}, "parts_of_PBEsol's_shift_eV": {"initial_state": -0.24, "final_state": 0.12}}], "agreement_of_the_functionals_on_those_shifts": {"margin": 0.1, "all methods": {"on_each_atom's_sign": {"agree": 18, "disagree": 0, "too_close_to_tell": 2}, "on_each_pair's_order": {"agree": 181, "disagree": 0, "too_close_to_tell": 9}}, "r²SCAN against HSE06": {"on_each_atom's_sign": {"agree": 18, "disagree": 0, "too_close_to_tell": 2}, "on_each_pair's_order": {"agree": 183, "disagree": 0, "too_close_to_tell": 7}, "mean_difference": -0.015, "mean_absolute_difference_as_percent_of_the_mean_size": 3.1, "mean_absolute_difference_in_changes_between_atoms_as_percent_of_their_mean_size": 3.5}, "PBEsol against HSE06": {"on_each_atom's_sign": {"agree": 18, "disagree": 0, "too_close_to_tell": 2}, "on_each_pair's_order": {"agree": 181, "disagree": 0, "too_close_to_tell": 9}, "mean_difference": 0.051, "mean_absolute_difference_as_percent_of_the_mean_size": 7.5, "mean_absolute_difference_in_changes_between_atoms_as_percent_of_their_mean_size": 6.5}}, "PBEsol's initial-state shifts of all the O atoms, with no hole": [{"layer": "amorphous SiO₂ between interfaces 1 and 2", "bonded_to": "two Hf and one Si", "atoms": 2, "mean_eV": -0.11, "range_eV": [-0.32, 0.1]}, {"layer": "amorphous SiO₂ between interfaces 1 and 2", "bonded_to": "one Hf and one Si", "atoms": 4, "mean_eV": -0.55, "range_eV": [-0.92, -0.36]}, {"layer": "amorphous SiO₂ between interfaces 1 and 2", "bonded_to": "two Si and one Hf", "atoms": 1, "mean_eV": 0.86}, {"layer": "amorphous SiO₂ between interfaces 1 and 2", "bonded_to": "two Si", "atoms": 21, "mean_eV": -0.01, "range_eV": [-0.43, 0.44]}, {"layer": "amorphous HfO₂", "bonded_to": "two Hf", "atoms": 6, "mean_eV": -0.93, "range_eV": [-1.41, -0.73]}, {"layer": "amorphous HfO₂", "bonded_to": "three Hf", "atoms": 40, "mean_eV": -0.32, "range_eV": [-0.88, -0.05]}, {"layer": "amorphous HfO₂", "bonded_to": "four Hf", "atoms": 8, "mean_eV": -0.16, "range_eV": [-0.28, -0.02]}, {"layer": "amorphous HfO₂", "bonded_to": "two Hf and one Si", "atoms": 8, "mean_eV": 0.18, "range_eV": [-0.27, 0.66]}, {"layer": "amorphous HfO₂", "bonded_to": "one Hf and one Si", "atoms": 6, "mean_eV": -0.51, "range_eV": [-0.9, -0.06]}, {"layer": "amorphous HfO₂", "bonded_to": "two Si", "atoms": 2, "mean_eV": 0.17, "range_eV": [-0.11, 0.45]}, {"layer": "amorphous SiO₂ between interfaces 3 and 4", "bonded_to": "two Hf and one Si", "atoms": 2, "mean_eV": 0.2, "range_eV": [0.08, 0.32]}, {"layer": "amorphous SiO₂ between interfaces 3 and 4", "bonded_to": "one Hf and one Si", "atoms": 6, "mean_eV": -0.71, "range_eV": [-1.01, -0.32]}, {"layer": "amorphous SiO₂ between interfaces 3 and 4", "bonded_to": "two Si", "atoms": 24, "mean_eV": -0.2, "range_eV": [-0.63, 0.22]}], "median minutes for one hole on 32 CPUs, with each functional starting from the last one's orbitals": {"PBEsol": 13.0, "r²SCAN": 10.7, "HSE06": 55.4}, "run_times": ["single points of the ground state in VASP, in PBEsol, then r²SCAN, then HSE06 (290 atoms): 6,382 s on 32 vCPUs (AMD EPYC).", "single points with a core hole in VASP, in PBEsol, then r²SCAN, then HSE06, 20 runs (290 atoms): 3,215 to 6,670 s each on 32 vCPUs (AMD EPYC, Intel Xeon)."]}